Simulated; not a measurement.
{"material": "HfGe₂ on BeTe(110)", "family": "semiconductors under one contact", "design": {"semiconductor": "BeTe", "face": "(110)", "contact": "HfGe2"}, "name": "HfGe₂ on BeTe(110)", "semiconductor": "BeTe", "semiconductor_face": "(110)", "contact": "HfGe2", "contact_structure": "C49", "contact_space_group": "Cmcm", "spin": "none, so any magnetic order is left out", "terminating_element": null, "segregated_element": null, "method": "Periodic cells of alternating semiconductor and contact, each with two interfaces and its own orientation of the contact, which takes the strain. The learned potential PET-MAD chose each cell's endings and arrangement. Our DFT code then relaxed all but the semiconductor's middle in r²SCAN (PAW, 480 eV). A barrier joins r²SCAN's Fermi level to the bulk's HSE06 band edges through the electrostatic potential in that middle, with spin–orbit coupling in the valence edge. It and the interface energy are means of the cell's two interfaces. The interface energy is against the bulk semiconductor and the strained contact, whose strain energy is the learned potential's, at the chemical potentials given, which are in the middle of any range that is left free, and against the pure element for any added atoms. That with no reservoir has each cell at the potentials that favour it least, of those that the two crystals allow. A relaxation has settled once its forces are under 0.12 eV/Å and the next step promises under 0.03 eV, or once they are under 0.35 eV/Å and two steps have gained under 0.03 eV.", "check_against_measurements": {"summary": "The calculated electron barriers were compared with 84 published values, for cleanly laid metals and a few silicides on 16 semiconductors, and their difference between two semiconductors under one contact was 0.42 eV off (root mean square), or 0.38 eV without two partly finished cases. Diamond, SiC, GaN and ZnO were then set aside, as their barriers had been 0.6 to 1.2 eV off in separate checks of changing the contact, and on the other eleven it was 0.30 eV off, against 0.58 eV for predicting none, with barriers that were 0.16 eV too low on average, and nearly 0.4 eV on ZnS, ZnTe and CdTe. The difference between two contacts on one III–V crystal was worse than predicting none, and so was that between two nitrides or other such compounds on Si or Ge. On Ge, counting a later comparison, six of the seven contacts that were calculated under 0.35 eV measure 0.49 to 0.60. The ordered alloys, InAs, GaSb, AlSb, AlP, BP, BAs, BeTe, CdSe, the polar faces of CdS, compound contacts on any of these but Si and Ge, hole barriers, interface energies and the effect of changing the face are unchecked.", "properties": {"electron barrier": {"bar": "missed, with an error in a change of 0.42 eV, against a bar of 0.40 and 1.50 for predicting no change, once two partly finished cases are counted", "least_change_taken_as_resolved": "0.45 eV"}}, "failed": {"a barrier's change between two contacts on one III–V crystal": "an error in a change of 0.22 eV, against a bar of 0.40 and 0.17 for predicting no change", "a barrier's change between two nitrides or other such compounds on Si or Ge": "an error in a change of 0.36 eV, against a bar of 0.40 and 0.26 for predicting no change"}}, "notes": ["every interface is clean and at 0 K; the search lets the outer 3 to 4 Å of each crystal mix, which for a reactive metal can take up most or all of the contact, as that may be only 11 Å thick", "the search is short and can miss the lowest arrangement, and the barriers have no image lowering or band bending", "the k-mesh is shifted to leave out the zone's centre, so states at a band's very edge aren't sampled; a negative barrier means that the Fermi level lies in the band, and its size is rough", "VASP supplied the band edges' small steps from the k-mesh to the true extrema, and the spin–orbit shift"], "caution": "Some of these results are doubtful; see the notes after them.", "electron_barrier_eV": 1.69, "hole_barrier_eV": 0.72, "hse06_band_gap_eV": 2.41, "interface_energy_J_per_m2": 0.73, "interface_energy_with_no_reservoir_J_per_m2": 1.29, "values_are": "means over the cells", "cells_without_a_result": 0, "barrier_standard_error_eV": 0.13, "barrier_standard_error_is": "from these cells' scatter", "chemical_potentials_against_the_elements_eV": {"Be": -0.47, "Te": -0.47, "Hf": -0.72, "Ge": -0.36}, "cells": [{"contact_face": "(021)", "contact_strains_percent": [-0.4, -4.7], "area_angstrom2": 90.6, "formula": "Be50Ge38Hf26Te57", "electron_barrier_eV": 1.61, "hole_barrier_eV": 0.8, "interface_energy_J_per_m2": 0.65, "k_mesh": [4, 4, 1], "largest_force_eV_per_angstrom": 0.055, "relaxation_settled": true, "thickest_mixed_layer_angstrom": 0.5, "contact_atoms": 64, "contact_atoms_over_3.6_angstrom_from_the_semiconductors": 41, "structure_from_the_learned_potential": {"lattice_angstrom": [[8.005, 5.66, 0.0], [-8.005, 5.66, 0.0], [0.887, -0.03, 40.678]], "species": ["Ge", "Ge", "Ge", "Ge", "Ge", "Ge", "Ge", "Ge", "Ge", "Hf", "Hf", "Hf", "Hf", "Hf", "Hf", "Ge", "Ge", "Te", "Hf", "Te", "Be", "Te", "Be", "Te", "Te", "Be", "Te", "Te", "Te", "Te", "Be", "Be", "Be", "Be", "Be", "Be", "Te", "Be", "Te", "Te", "Te", "Te", "Te", "Te", "Te", "Be", "Be", "Be", "Be", "Te", "Te", "Te", "Te", "Be", "Be", "Be", "Be", "Te", "Te", "Te", "Te", "Be", "Be", "Be", "Be", "Te", "Te", "Te", "Te", "Be", "Be", "Be", "Be", "Te", "Te", "Te", "Te", "Be", "Be", "Be", "Be", "Te", "Te", "Te", "Te", "Be", "Be", "Be", "Be", "Te", "Te", "Te", "Te", "Be", "Be", "Be", "Be", "Te", "Te", "Te", "Te", "Be", "Be", "Be", "Be", "Be", "Te", "Be", "Be", "Te", "Te", "Be", "Te", "Be", "Be", "Te", "Te", "Te", "Be", "Be", "Te", "Te", "Te", "Hf", "Te", "Te", "Hf", "Hf", "Hf", "Hf", "Hf", "Hf", "Ge", "Ge", "Ge", "Ge", "Ge", "Ge", "Ge", "Ge", "Ge", "Ge", "Ge", "Ge", "Hf", "Hf", "Hf", "Hf", "Hf", "Hf", "Ge", "Ge", "Ge", "Ge", "Ge", "Ge", "Ge", "Ge", "Ge", "Ge", "Ge", "Ge", "Hf", "Hf", "Hf", "Hf", "Hf", "Hf", "Ge", "Ge", "Ge"], "cartesian_positions_angstrom": [[-3.625, 2.891, -16.787], [4.234, 4.709, -16.752], [-3.773, 6.692, -16.717], [-1.342, 6.718, -15.985], [-1.428, 10.351, -15.773], [-1.43, 2.851, -15.512], [1.956, 6.587, -15.476], [1.904, 2.941, -15.4], [-5.945, 4.769, -15.377], [4.68, 6.556, -14.928], [-3.386, 8.57, -14.797], [-3.314, 4.86, -14.783], [0.014, 4.862, -14.648], [0.166, 8.57, -14.589], [0.081, 0.837, -14.504], [2.911, 8.298, -13.858], [-5.283, 6.872, -13.706], [-1.675, 6.917, -13.168], [-1.894, 2.523, -12.745], [4.193, 4.884, -12.642], [1.037, 1.831, -12.157], [-0.009, 10.233, -12.156], [1.926, 8.803, -11.881], [0.268, 4.156, -11.878], [-3.916, 4.4, -11.856], [4.013, 5.691, -10.195], [1.993, 7.133, -10.085], [6.019, 7.081, -10.016], [-6.007, 7.014, -9.95], [-1.963, 7.143, -9.951], [-0.012, 5.715, -9.914], [-0.016, 11.305, -9.89], [-3.908, 5.776, -9.819], [2.008, 8.468, -8.009], [1.995, 2.851, -8.005], [-1.996, 2.84, -7.994], [3.983, 4.278, -8.12], [-2.018, 8.52, -7.969], [0.006, 4.241, -7.987], [0.0, 9.869, -7.97], [-3.997, 4.217, -7.972], [2.001, 7.075, -6.004], [-2.001, 7.075, -6.004], [-2.001, 1.415, -6.004], [2.001, 1.415, -6.004], [-4.002, 5.66, -6.004], [-8.005, 5.66, -6.004], [0.0, 5.66, -6.004], [4.002, 5.66, -6.004], [-4.002, 4.245, -4.002], [0.0, 9.905, -4.002], [0.0, 4.245, -4.002], [4.002, 4.245, -4.002], [-2.001, 8.49, -4.002], [2.001, 2.83, -4.002], [2.001, 8.49, -4.002], [-2.001, 2.83, -4.002], [-2.001, 7.075, -2.001], [2.001, 1.415, -2.001], [2.001, 7.075, -2.001], [-2.001, 1.415, -2.001], [0.0, 0.0, -2.001], [4.002, 5.66, -2.001], [-4.002, 5.66, -2.001], [0.0, 5.66, -2.001], [0.0, 9.905, 0.0], [4.002, 4.245, 0.0], [-4.002, 4.245, 0.0], [0.0, 4.245, 0.0], [2.001, 2.83, 0.0], [-2.001, 2.83, 0.0], [-2.001, 8.49, 0.0], [2.001, 8.49, 0.0], [2.001, 1.415, 2.001], [-2.001, 1.415, 2.001], [-2.001, 7.075, 2.001], [2.001, 7.075, 2.001], [4.002, 5.66, 2.001], [0.0, 5.66, 2.001], [-8.005, 5.66, 2.001], [-4.002, 5.66, 2.001], [4.002, 4.245, 4.002], [0.0, 4.245, 4.002], [0.0, 9.905, 4.002], [-4.002, 4.245, 4.002], [-2.001, 2.83, 4.002], [2.001, 8.49, 4.002], [2.001, 2.83, 4.002], [-2.001, 8.49, 4.002], [-2.001, 1.415, 6.004], [2.001, 7.075, 6.004], [2.001, 1.415, 6.004], [-2.001, 7.075, 6.004], [0.0, 5.66, 6.004], [-4.002, 5.66, 6.004], [4.002, 5.66, 6.004], [0.0, 0.0, 6.004], [-3.982, 4.234, 7.983], [-0.008, 4.241, 7.994], [3.998, 4.243, 8.006], [-0.019, 9.919, 8.067], [1.998, 8.52, 7.966], [1.977, 2.838, 7.968], [-1.997, 8.491, 8.013], [-1.995, 2.802, 8.035], [-3.988, 5.673, 9.955], [-6.044, 6.99, 9.89], [0.042, 5.692, 9.957], [4.007, 5.689, 9.991], [2.012, 7.108, 9.943], [-1.97, 7.069, 10.019], [-0.059, 11.265, 10.176], [5.999, 7.096, 10.124], [1.992, 2.808, 11.711], [2.001, 8.676, 11.794], [4.067, 4.15, 11.93], [-4.072, 4.42, 11.993], [0.062, 4.313, 11.973], [-2.084, 3.061, 11.983], [-1.971, 8.333, 12.115], [-0.057, 9.893, 12.363], [2.226, 7.17, 13.709], [-6.0, 7.196, 13.876], [2.175, 4.439, 14.036], [-2.15, 6.864, 14.237], [-2.228, 2.638, 14.447], [0.644, 10.52, 15.685], [0.436, 6.608, 15.851], [0.43, 2.788, 15.94], [-3.886, 4.782, 15.915], [-4.048, 8.364, 16.019], [3.95, 6.674, 16.055], [-1.334, 8.723, 16.483], [6.636, 6.425, 16.624], [-1.32, 4.74, 16.837], [2.086, 4.699, 16.827], [2.073, 8.589, 16.838], [-5.9, 6.585, 17.054], [4.438, 4.687, 17.836], [-3.524, 6.583, 17.921], [-3.668, 2.896, 17.936], [-0.522, 6.67, 18.371], [-0.454, 10.378, 18.348], [-0.557, 2.824, 18.416], [-5.766, 4.729, 19.083], [2.196, 6.647, 19.028], [2.183, 2.827, 19.084], [-2.365, 4.725, 19.525], [5.64, 6.6, 19.414], [-2.335, 8.52, 19.434], [0.348, 4.744, 20.079], [0.343, 0.923, 20.124], [0.377, 8.529, 20.1], [3.594, 4.737, 20.396], [-4.403, 6.623, 20.471], [3.583, 8.495, 20.489], [5.922, 4.746, 21.394], [-2.073, 6.634, 21.446], [-2.059, 2.805, 21.416], [1.202, 10.406, 21.803], [1.18, 6.625, 21.76], [1.15, 2.825, 21.787], [-4.135, 4.744, 22.496], [3.863, 6.601, 22.446], [3.842, 2.85, 22.436], [-0.691, 4.698, 22.792], [-0.68, 0.931, 22.824], [-0.669, 8.553, 22.749], [1.99, 4.708, 23.453], [-5.998, 6.677, 23.57], [2.07, 8.483, 23.526]]}, "structure_relaxed_in_r2scan": {"lattice_angstrom": [[8.005, 5.66, 0.0], [-8.005, 5.66, 0.0], [0.857, -0.011, 40.72]], "species": ["Ge", "Ge", "Ge", "Ge", "Ge", "Ge", "Ge", "Ge", "Ge", "Hf", "Hf", "Hf", "Hf", "Hf", "Hf", "Ge", "Ge", "Te", "Hf", "Te", "Be", "Te", "Be", "Te", "Te", "Be", "Te", "Te", "Te", "Te", "Be", "Be", "Be", "Be", "Be", "Be", "Te", "Be", "Te", "Te", "Te", "Te", "Te", "Te", "Te", "Be", "Be", "Be", "Be", "Te", "Te", "Te", "Te", "Be", "Be", "Be", "Be", "Te", "Te", "Te", "Te", "Be", "Be", "Be", "Be", "Te", "Te", "Te", "Te", "Be", "Be", "Be", "Be", "Te", "Te", "Te", "Te", "Be", "Be", "Be", "Be", "Te", "Te", "Te", "Te", "Be", "Be", "Be", "Be", "Te", "Te", "Te", "Te", "Be", "Be", "Be", "Be", "Te", "Te", "Te", "Te", "Be", "Be", "Be", "Be", "Be", "Te", "Be", "Be", "Te", "Te", "Be", "Te", "Be", "Be", "Te", "Te", "Te", "Be", "Be", "Te", "Te", "Te", "Hf", "Te", "Te", "Hf", "Hf", "Hf", "Hf", "Hf", "Hf", "Ge", "Ge", "Ge", "Ge", "Ge", "Ge", "Ge", "Ge", "Ge", "Ge", "Ge", "Ge", "Hf", "Hf", "Hf", "Hf", "Hf", "Hf", "Ge", "Ge", "Ge", "Ge", "Ge", "Ge", "Ge", "Ge", "Ge", "Ge", "Ge", "Ge", "Hf", "Hf", "Hf", "Hf", "Hf", "Hf", "Ge", "Ge", "Ge"], "cartesian_positions_angstrom": [[-3.64, 2.876, -16.78], [4.3, 4.705, -16.803], [-3.737, 6.674, -16.734], [-1.302, 6.693, -16.016], [-1.428, 10.367, -15.779], [-1.458, 2.829, -15.521], [1.932, 6.581, -15.557], [1.917, 2.932, -15.439], [-5.956, 4.769, -15.377], [4.648, 6.524, -14.919], [-3.399, 8.571, -14.809], [-3.321, 4.856, -14.772], [-0.001, 4.836, -14.662], [0.152, 8.553, -14.607], [0.105, 0.856, -14.5], [2.912, 8.245, -13.858], [-5.26, 6.902, -13.693], [-1.686, 6.898, -13.192], [-1.882, 2.442, -12.722], [4.364, 4.926, -12.579], [0.987, 1.88, -12.203], [0.014, 10.187, -12.14], [1.936, 8.768, -11.903], [0.27, 4.209, -11.89], [-3.914, 4.37, -11.864], [3.994, 5.725, -10.141], [1.976, 7.143, -10.067], [6.018, 7.075, -9.964], [-6.035, 7.023, -9.969], [-1.986, 7.133, -9.943], [-0.03, 5.712, -9.927], [-0.02, 11.294, -9.9], [-3.95, 5.777, -9.852], [2.005, 8.478, -8.004], [1.988, 2.845, -8.012], [-1.995, 2.857, -7.981], [3.979, 4.272, -8.097], [-2.023, 8.513, -7.971], [0.007, 4.252, -7.985], [-0.005, 9.866, -7.968], [-4.004, 4.232, -7.979], [2.001, 7.075, -6.004], [-2.001, 7.075, -6.004], [-2.001, 1.415, -6.004], [2.001, 1.415, -6.004], [-4.002, 5.66, -6.004], [-8.005, 5.66, -6.004], [0.0, 5.66, -6.004], [4.002, 5.66, -6.004], [-4.002, 4.245, -4.002], [0.0, 9.905, -4.002], [0.0, 4.245, -4.002], [4.002, 4.245, -4.002], [-2.001, 8.49, -4.002], [2.001, 2.83, -4.002], [2.001, 8.49, -4.002], [-2.001, 2.83, -4.002], [-2.001, 7.075, -2.001], [2.001, 1.415, -2.001], [2.001, 7.075, -2.001], [-2.001, 1.415, -2.001], [0.0, 0.0, -2.001], [4.002, 5.66, -2.001], [-4.002, 5.66, -2.001], [0.0, 5.66, -2.001], [0.0, 9.905, 0.0], [4.002, 4.245, 0.0], [-4.002, 4.245, 0.0], [0.0, 4.245, 0.0], [2.001, 2.83, 0.0], [-2.001, 2.83, 0.0], [-2.001, 8.49, 0.0], [2.001, 8.49, 0.0], [2.001, 1.415, 2.001], [-2.001, 1.415, 2.001], [-2.001, 7.075, 2.001], [2.001, 7.075, 2.001], [4.002, 5.66, 2.001], [0.0, 5.66, 2.001], [-8.005, 5.66, 2.001], [-4.002, 5.66, 2.001], [4.002, 4.245, 4.002], [0.0, 4.245, 4.002], [0.0, 9.905, 4.002], [-4.002, 4.245, 4.002], [-2.001, 2.83, 4.002], [2.001, 8.49, 4.002], [2.001, 2.83, 4.002], [-2.001, 8.49, 4.002], [-2.001, 1.415, 6.004], [2.001, 7.075, 6.004], [2.001, 1.415, 6.004], [-2.001, 7.075, 6.004], [0.0, 5.66, 6.004], [-4.002, 5.66, 6.004], [4.002, 5.66, 6.004], [0.0, 0.0, 6.004], [-3.988, 4.237, 7.98], [-0.008, 4.244, 7.993], [4.001, 4.245, 8.0], [-0.018, 9.92, 8.062], [1.997, 8.517, 7.969], [1.98, 2.843, 7.966], [-1.995, 8.491, 8.013], [-1.996, 2.809, 8.031], [-3.999, 5.678, 9.95], [-6.043, 7.01, 9.894], [0.034, 5.695, 9.959], [4.005, 5.689, 9.983], [2.006, 7.102, 9.937], [-1.977, 7.064, 10.006], [-0.052, 11.273, 10.163], [5.997, 7.092, 10.105], [1.985, 2.819, 11.718], [1.999, 8.652, 11.804], [4.084, 4.149, 11.91], [-4.085, 4.41, 11.97], [0.052, 4.304, 11.958], [-2.093, 3.047, 11.97], [-1.966, 8.33, 12.104], [-0.048, 9.888, 12.336], [2.261, 7.139, 13.707], [-5.954, 7.206, 13.875], [2.205, 4.415, 14.016], [-2.106, 6.862, 14.201], [-2.16, 2.638, 14.41], [0.654, 10.503, 15.715], [0.433, 6.65, 15.855], [0.424, 2.785, 15.935], [-3.852, 4.755, 15.929], [-3.982, 8.367, 15.988], [4.015, 6.682, 16.039], [-1.318, 8.693, 16.601], [6.662, 6.427, 16.707], [-1.315, 4.737, 16.832], [2.097, 4.698, 16.768], [2.116, 8.59, 16.856], [-5.882, 6.588, 17.021], [4.393, 4.699, 17.888], [-3.571, 6.596, 17.937], [-3.635, 2.883, 17.952], [-0.522, 6.656, 18.364], [-0.44, 10.37, 18.374], [-0.551, 2.815, 18.407], [-5.748, 4.725, 19.119], [2.207, 6.644, 19.022], [2.195, 2.826, 19.079], [-2.358, 4.739, 19.518], [5.653, 6.607, 19.433], [-2.334, 8.521, 19.439], [0.341, 4.732, 20.109], [0.355, 0.942, 20.147], [0.374, 8.508, 20.132], [3.563, 4.74, 20.449], [-4.412, 6.634, 20.515], [3.581, 8.495, 20.525], [5.919, 4.738, 21.395], [-2.072, 6.637, 21.442], [-2.063, 2.816, 21.434], [1.189, 10.414, 21.799], [1.175, 6.614, 21.764], [1.151, 2.825, 21.788], [-4.145, 4.754, 22.544], [3.854, 6.608, 22.48], [3.833, 2.857, 22.485], [-0.695, 4.709, 22.812], [-0.694, 0.93, 22.837], [-0.677, 8.555, 22.787], [1.98, 4.7, 23.483], [-6.016, 6.667, 23.608], [2.041, 8.52, 23.562]]}}, {"contact_face": "(110)", "contact_strains_percent": [3.2, 0.7], "area_angstrom2": 90.6, "formula": "Be48Ge41Hf24Te54", "electron_barrier_eV": 1.34, "hole_barrier_eV": 1.07, "interface_energy_J_per_m2": 0.67, "rough_electron_barriers_at_the_semiconductors_upper_and_lower_faces_from_the_field_in_its_middle_eV": [1.28, 1.39], "k_mesh": [4, 2, 1], "largest_force_eV_per_angstrom": 0.185, "relaxation_settled": false, "thickest_mixed_layer_angstrom": 0.0, "contact_atoms": 65, "contact_atoms_over_3.6_angstrom_from_the_semiconductors": 48, "structure_from_the_learned_potential": {"lattice_angstrom": [[8.005, 0.0, 0.0], [0.0, 11.32, 0.0], [0.511, 0.367, 40.446]], "species": ["Ge", "Ge", "Ge", "Ge", "Ge", "Ge", "Ge", "Ge", "Ge", "Hf", "Hf", "Hf", "Hf", "Hf", "Hf", "Ge", "Ge", "Ge", "Te", "Te", "Te", "Be", "Be", "Te", "Te", "Te", "Te", "Te", "Te", "Be", "Be", "Be", "Be", "Be", "Be", "Be", "Be", "Te", "Te", "Te", "Te", "Te", "Te", "Te", "Te", "Be", "Be", "Be", "Be", "Te", "Te", "Te", "Te", "Be", "Be", "Be", "Be", "Te", "Te", "Te", "Te", "Be", "Be", "Be", "Be", "Te", "Te", "Te", "Te", "Be", "Be", "Be", "Be", "Te", "Te", "Te", "Te", "Be", "Be", "Be", "Be", "Te", "Te", "Te", "Te", "Be", "Be", "Be", "Be", "Te", "Te", "Te", "Te", "Be", "Be", "Be", "Be", "Te", "Te", "Te", "Te", "Be", "Be", "Be", "Be", "Be", "Be", "Be", "Te", "Be", "Te", "Te", "Te", "Te", "Be", "Be", "Te", "Te", "Te", "Te", "Ge", "Ge", "Hf", "Hf", "Hf", "Hf", "Hf", "Hf", "Ge", "Ge", "Ge", "Ge", "Ge", "Ge", "Ge", "Ge", "Ge", "Ge", "Ge", "Ge", "Hf", "Hf", "Hf", "Hf", "Hf", "Hf", "Ge", "Ge", "Ge", "Ge", "Ge", "Ge", "Ge", "Ge", "Ge", "Ge", "Ge", "Ge", "Hf", "Hf", "Hf", "Hf", "Hf", "Hf", "Ge", "Ge", "Ge"], "cartesian_positions_angstrom": [[3.511, 0.63, -16.9], [3.51, 8.108, -16.896], [3.538, 4.366, -16.841], [1.771, 10.008, -16.516], [1.77, 2.498, -16.424], [1.757, 6.237, -16.39], [6.83, 8.074, -15.77], [6.848, 0.622, -15.767], [6.918, 4.379, -15.58], [4.624, 10.046, -15.306], [4.752, 6.244, -15.237], [4.766, 2.497, -15.216], [1.4, 0.498, -14.607], [1.33, 8.224, -14.573], [1.439, 4.348, -14.471], [7.052, 10.006, -14.111], [7.421, 2.317, -13.95], [7.399, 6.377, -13.776], [3.887, 0.61, -13.218], [3.86, 8.2, -13.192], [4.072, 4.39, -12.903], [5.477, 6.559, -12.489], [6.062, 2.884, -12.211], [0.751, 10.172, -12.209], [0.062, 4.32, -11.856], [6.037, 1.47, -10.139], [2.014, 1.593, -10.062], [2.012, 7.131, -10.054], [6.02, 6.987, -10.086], [0.116, 0.115, -9.967], [0.098, 5.707, -9.83], [3.963, 0.363, -9.648], [3.949, 5.933, -9.519], [1.977, 8.458, -8.032], [5.994, 8.53, -8.041], [6.047, 2.819, -8.018], [1.981, 2.805, -7.978], [8.001, 9.92, -8.066], [3.989, 9.912, -8.048], [0.013, 4.227, -7.949], [4.009, 4.179, -7.962], [6.004, 7.075, -6.004], [6.004, 1.415, -6.004], [2.001, 7.075, -6.004], [2.001, 1.415, -6.004], [0.0, 0.0, -6.004], [0.0, 5.66, -6.004], [4.002, 0.0, -6.004], [4.002, 5.66, -6.004], [0.0, 9.905, -4.002], [0.0, 4.245, -4.002], [4.002, 9.905, -4.002], [4.002, 4.245, -4.002], [2.001, 2.83, -4.002], [2.001, 8.49, -4.002], [6.004, 2.83, -4.002], [6.004, 8.49, -4.002], [2.001, 1.415, -2.001], [2.001, 7.075, -2.001], [6.004, 1.415, -2.001], [6.004, 7.075, -2.001], [4.002, 5.66, -2.001], [4.002, 0.0, -2.001], [0.0, 5.66, -2.001], [0.0, 0.0, -2.001], [4.002, 4.245, 0.0], [4.002, 9.905, 0.0], [0.0, 4.245, 0.0], [0.0, 9.905, 0.0], [6.004, 8.49, 0.0], [6.004, 2.83, 0.0], [2.001, 8.49, 0.0], [2.001, 2.83, 0.0], [6.004, 7.075, 2.001], [6.004, 1.415, 2.001], [2.001, 7.075, 2.001], [2.001, 1.415, 2.001], [0.0, 0.0, 2.001], [0.0, 5.66, 2.001], [4.002, 0.0, 2.001], [4.002, 5.66, 2.001], [0.0, 9.905, 4.002], [0.0, 4.245, 4.002], [4.002, 9.905, 4.002], [4.002, 4.245, 4.002], [2.001, 2.83, 4.002], [2.001, 8.49, 4.002], [6.004, 2.83, 4.002], [6.004, 8.49, 4.002], [2.001, 1.415, 6.004], [2.001, 7.075, 6.004], [6.004, 1.415, 6.004], [6.004, 7.075, 6.004], [4.002, 5.66, 6.004], [4.002, 0.0, 6.004], [0.0, 5.66, 6.004], [0.0, 0.0, 6.004], [4.003, 9.883, 7.936], [7.997, 9.831, 7.979], [0.013, 4.263, 8.037], [3.989, 4.257, 8.076], [2.032, 8.495, 7.984], [5.998, 2.896, 8.022], [2.014, 2.817, 8.018], [5.958, 8.419, 8.04], [0.068, 0.266, 9.546], [7.93, 6.029, 9.659], [3.897, 11.44, 9.737], [5.993, 1.357, 10.014], [3.978, 5.651, 10.097], [2.028, 7.147, 10.04], [1.984, 1.524, 10.064], [5.922, 7.143, 10.111], [3.831, 10.144, 11.8], [2.64, 8.187, 12.245], [6.449, 1.178, 12.433], [3.703, 4.718, 12.556], [7.917, 10.412, 12.931], [7.988, 2.954, 13.049], [-0.015, 6.576, 13.125], [4.672, 8.305, 13.722], [4.554, 1.086, 13.762], [2.453, 10.352, 14.371], [2.523, 2.856, 14.401], [2.512, 6.653, 14.42], [7.184, 8.514, 15.102], [7.22, 0.963, 15.14], [7.304, 4.741, 15.254], [5.004, 10.395, 15.466], [5.101, 2.892, 15.573], [5.092, 6.511, 15.611], [2.154, 0.935, 16.299], [2.185, 4.725, 16.306], [2.163, 8.527, 16.334], [0.368, 10.387, 16.763], [0.445, 2.828, 16.801], [0.433, 6.643, 16.802], [5.48, 8.464, 17.355], [5.484, 0.983, 17.36], [5.512, 4.722, 17.449], [3.377, 6.609, 17.982], [3.398, 10.394, 17.954], [3.384, 2.838, 17.97], [0.107, 8.513, 18.769], [0.112, 0.944, 18.764], [0.113, 4.73, 18.776], [5.974, 6.636, 19.239], [5.972, 10.388, 19.23], [5.979, 2.808, 19.246], [3.08, 8.505, 19.957], [3.073, 0.958, 19.954], [3.067, 4.725, 19.97], [1.357, 6.614, 20.377], [1.356, 10.387, 20.371], [1.347, 2.845, 20.38], [6.436, 8.49, 21.069], [6.444, 0.965, 21.075], [6.442, 4.727, 21.057], [4.304, 6.602, 21.58], [4.314, 10.393, 21.566], [4.309, 2.855, 21.575], [1.031, 8.481, 22.359], [1.029, 0.968, 22.353], [1.039, 4.737, 22.392], [6.911, 6.571, 22.87], [6.902, 10.364, 22.883], [6.914, 2.886, 22.875]]}, "structure_relaxed_in_r2scan": {"lattice_angstrom": [[8.005, 0.0, 0.0], [0.0, 11.32, 0.0], [0.739, 1.241, 40.641]], "species": ["Ge", "Ge", "Ge", "Ge", "Ge", "Ge", "Ge", "Ge", "Ge", "Hf", "Hf", "Hf", "Hf", "Hf", "Hf", "Ge", "Ge", "Ge", "Te", "Te", "Te", "Be", "Be", "Te", "Te", "Te", "Te", "Te", "Te", "Be", "Be", "Be", "Be", "Be", "Be", "Be", "Be", "Te", "Te", "Te", "Te", "Te", "Te", "Te", "Te", "Be", "Be", "Be", "Be", "Te", "Te", "Te", "Te", "Be", "Be", "Be", "Be", "Te", "Te", "Te", "Te", "Be", "Be", "Be", "Be", "Te", "Te", "Te", "Te", "Be", "Be", "Be", "Be", "Te", "Te", "Te", "Te", "Be", "Be", "Be", "Be", "Te", "Te", "Te", "Te", "Be", "Be", "Be", "Be", "Te", "Te", "Te", "Te", "Be", "Be", "Be", "Be", "Te", "Te", "Te", "Te", "Be", "Be", "Be", "Be", "Be", "Be", "Be", "Te", "Be", "Te", "Te", "Te", "Te", "Be", "Be", "Te", "Te", "Te", "Te", "Ge", "Ge", "Hf", "Hf", "Hf", "Hf", "Hf", "Hf", "Ge", "Ge", "Ge", "Ge", "Ge", "Ge", "Ge", "Ge", "Ge", "Ge", "Ge", "Ge", "Hf", "Hf", "Hf", "Hf", "Hf", "Hf", "Ge", "Ge", "Ge", "Ge", "Ge", "Ge", "Ge", "Ge", "Ge", "Ge", "Ge", "Ge", "Hf", "Hf", "Hf", "Hf", "Hf", "Hf", "Ge", "Ge", "Ge"], "cartesian_positions_angstrom": [[3.505, 0.591, -16.903], [3.503, 8.083, -16.902], [3.511, 4.338, -16.828], [1.754, 9.987, -16.493], [1.758, 2.457, -16.405], [1.75, 6.216, -16.395], [6.802, 8.037, -15.771], [6.804, 0.599, -15.768], [6.881, 4.351, -15.559], [4.61, 10.009, -15.3], [4.715, 6.218, -15.237], [4.735, 2.464, -15.199], [1.38, 0.472, -14.58], [1.325, 8.188, -14.582], [1.396, 4.337, -14.485], [7.048, 9.972, -14.115], [7.401, 2.247, -13.937], [7.39, 6.384, -13.762], [3.868, 0.577, -13.188], [3.832, 8.16, -13.173], [4.06, 4.38, -12.855], [5.473, 6.522, -12.521], [6.041, 2.863, -12.231], [0.68, 10.125, -12.158], [0.03, 4.316, -11.857], [6.035, 1.467, -10.134], [2.008, 1.597, -10.045], [2.0, 7.119, -10.019], [6.012, 7.014, -10.087], [0.115, 0.108, -9.994], [0.065, 5.709, -9.852], [3.964, 0.351, -9.678], [3.959, 5.928, -9.535], [1.975, 8.469, -8.027], [5.996, 8.529, -8.043], [6.046, 2.814, -8.029], [1.978, 2.814, -7.98], [7.998, 9.925, -8.056], [3.99, 9.914, -8.041], [0.006, 4.231, -7.951], [4.012, 4.182, -7.959], [6.004, 7.075, -6.004], [6.004, 1.415, -6.004], [2.001, 7.075, -6.004], [2.001, 1.415, -6.004], [0.0, 0.0, -6.004], [0.0, 5.66, -6.004], [4.002, 0.0, -6.004], [4.002, 5.66, -6.004], [0.0, 9.905, -4.002], [0.0, 4.245, -4.002], [4.002, 9.905, -4.002], [4.002, 4.245, -4.002], [2.001, 2.83, -4.002], [2.001, 8.49, -4.002], [6.004, 2.83, -4.002], [6.004, 8.49, -4.002], [2.001, 1.415, -2.001], [2.001, 7.075, -2.001], [6.004, 1.415, -2.001], [6.004, 7.075, -2.001], [4.002, 5.66, -2.001], [4.002, 0.0, -2.001], [0.0, 5.66, -2.001], [0.0, 0.0, -2.001], [4.002, 4.245, 0.0], [4.002, 9.905, 0.0], [0.0, 4.245, 0.0], [0.0, 9.905, 0.0], [6.004, 8.49, 0.0], [6.004, 2.83, 0.0], [2.001, 8.49, 0.0], [2.001, 2.83, 0.0], [6.004, 7.075, 2.001], [6.004, 1.415, 2.001], [2.001, 7.075, 2.001], [2.001, 1.415, 2.001], [0.0, 0.0, 2.001], [0.0, 5.66, 2.001], [4.002, 0.0, 2.001], [4.002, 5.66, 2.001], [0.0, 9.905, 4.002], [0.0, 4.245, 4.002], [4.002, 9.905, 4.002], [4.002, 4.245, 4.002], [2.001, 2.83, 4.002], [2.001, 8.49, 4.002], [6.004, 2.83, 4.002], [6.004, 8.49, 4.002], [2.001, 1.415, 6.004], [2.001, 7.075, 6.004], [6.004, 1.415, 6.004], [6.004, 7.075, 6.004], [4.002, 5.66, 6.004], [4.002, 0.0, 6.004], [0.0, 5.66, 6.004], [0.0, 0.0, 6.004], [4.014, 9.932, 8.004], [7.992, 9.914, 7.996], [-0.016, 4.169, 7.979], [4.011, 4.232, 8.072], [2.013, 8.576, 7.925], [5.97, 2.796, 8.078], [2.041, 2.784, 8.045], [5.981, 8.47, 8.016], [0.067, 0.322, 9.643], [7.855, 5.948, 9.505], [3.906, 11.353, 9.988], [6.001, 1.386, 10.199], [4.019, 5.799, 9.976], [1.946, 7.048, 9.8], [2.025, 1.545, 10.11], [5.978, 7.206, 10.08], [3.543, 9.898, 12.03], [2.362, 7.699, 12.04], [6.6, 1.839, 12.637], [3.814, 5.585, 12.69], [8.176, 11.241, 13.175], [8.153, 3.727, 13.156], [0.224, 7.466, 13.292], [4.936, 9.25, 14.206], [4.713, 1.855, 13.914], [2.71, 11.21, 14.627], [2.684, 3.636, 14.63], [2.758, 7.478, 14.745], [7.486, 9.385, 15.345], [7.457, 1.797, 15.341], [7.516, 5.539, 15.416], [5.292, 11.312, 15.711], [5.3, 3.726, 15.681], [5.347, 7.254, 15.777], [2.395, 1.782, 16.542], [2.395, 5.542, 16.517], [2.369, 9.372, 16.566], [0.609, 11.247, 16.992], [0.644, 3.661, 16.989], [0.651, 7.451, 16.997], [5.73, 9.3, 17.544], [5.729, 1.861, 17.592], [5.764, 5.533, 17.673], [3.627, 7.441, 18.15], [3.62, 11.247, 18.156], [3.611, 3.676, 18.163], [0.353, 9.348, 18.958], [0.344, 1.794, 18.968], [0.35, 5.561, 18.966], [6.214, 7.462, 19.432], [6.203, 11.228, 19.422], [6.204, 3.663, 19.457], [3.32, 9.338, 20.137], [3.317, 1.806, 20.151], [3.306, 5.575, 20.163], [1.59, 7.454, 20.581], [1.583, 11.231, 20.581], [1.588, 3.694, 20.592], [6.671, 9.336, 21.27], [6.678, 1.806, 21.283], [6.685, 5.582, 21.28], [4.542, 7.448, 21.785], [4.524, 11.237, 21.779], [4.543, 3.704, 21.785], [1.261, 9.327, 22.564], [1.258, 1.819, 22.575], [1.275, 5.58, 22.606], [7.139, 7.413, 23.089], [7.117, 11.213, 23.087], [7.13, 3.734, 23.086]]}}, {"contact_face": "(010)", "contact_strains_percent": [5.7, 0.7], "area_angstrom2": 90.6, "formula": "Be53Ge60Hf36Te56", "electron_barrier_eV": 1.92, "hole_barrier_eV": 0.49, "interface_energy_J_per_m2": 0.86, "rough_electron_barriers_at_the_semiconductors_upper_and_lower_faces_from_the_field_in_its_middle_eV": [2.17, 1.68], "k_mesh": [4, 2, 1], "largest_force_eV_per_angstrom": 0.102, "relaxation_settled": true, "thickest_mixed_layer_angstrom": 0.0, "contact_atoms": 96, "contact_atoms_over_3.6_angstrom_from_the_semiconductors": 75, "structure_from_the_learned_potential": {"lattice_angstrom": [[8.005, 0.0, 0.0], [0.0, 11.32, 0.0], [-2.018, -4.62, 48.289]], "species": ["Hf", "Hf", "Hf", "Hf", "Hf", "Hf", "Ge", "Ge", "Ge", "Ge", "Ge", "Ge", "Ge", "Ge", "Ge", "Ge", "Hf", "Hf", "Hf", "Hf", "Hf", "Hf", "Ge", "Ge", "Be", "Be", "Te", "Te", "Te", "Te", "Be", "Te", "Te", "Be", "Be", "Te", "Te", "Be", "Be", "Te", "Te", "Te", "Te", "Be", "Be", "Be", "Be", "Be", "Be", "Be", "Be", "Te", "Te", "Te", "Te", "Te", "Te", "Te", "Te", "Be", "Be", "Be", "Be", "Te", "Te", "Te", "Te", "Be", "Be", "Be", "Be", "Te", "Te", "Te", "Te", "Be", "Be", "Be", "Be", "Te", "Te", "Te", "Te", "Be", "Be", "Be", "Be", "Te", "Te", "Te", "Te", "Be", "Be", "Be", "Be", "Te", "Te", "Te", "Te", "Be", "Be", "Be", "Be", "Te", "Te", "Te", "Te", "Be", "Be", "Be", "Be", "Te", "Te", "Te", "Te", "Be", "Be", "Be", "Be", "Be", "Be", "Be", "Be", "Te", "Te", "Te", "Te", "Be", "Te", "Te", "Te", "Te", "Be", "Ge", "Hf", "Hf", "Hf", "Hf", "Hf", "Hf", "Ge", "Ge", "Ge", "Ge", "Ge", "Ge", "Ge", "Ge", "Ge", "Ge", "Ge", "Hf", "Hf", "Hf", "Hf", "Hf", "Hf", "Ge", "Ge", "Ge", "Ge", "Ge", "Ge", "Ge", "Ge", "Ge", "Ge", "Ge", "Ge", "Hf", "Hf", "Hf", "Hf", "Hf", "Hf", "Ge", "Ge", "Ge", "Ge", "Ge", "Ge", "Ge", "Ge", "Ge", "Ge", "Ge", "Ge", "Hf", "Hf", "Hf", "Hf", "Hf", "Hf", "Ge", "Ge", "Ge", "Ge", "Ge", "Ge", "Ge", "Ge", "Ge", "Ge", "Ge", "Ge"], "cartesian_positions_angstrom": [[6.014, 9.196, -19.416], [2.013, 9.196, -19.417], [2.014, 1.628, -19.372], [6.011, 1.628, -19.372], [6.015, 5.492, -19.363], [2.01, 5.492, -19.363], [8.016, 3.621, -18.723], [4.013, 3.645, -18.701], [8.016, 7.414, -18.555], [4.013, 7.386, -18.547], [4.013, 10.901, -18.504], [8.015, 10.915, -18.51], [4.014, 1.714, -17.048], [8.016, 1.72, -17.027], [8.018, 5.477, -16.73], [4.014, 5.474, -16.628], [6.013, 3.529, -16.628], [2.017, 3.528, -16.628], [6.0, 7.517, -16.582], [2.026, 7.517, -16.583], [2.006, 11.176, -16.479], [6.02, 11.176, -16.48], [8.016, 9.404, -16.113], [4.013, 9.434, -16.055], [8.011, 11.354, -14.222], [4.009, 11.342, -14.23], [2.012, 1.621, -14.131], [6.007, 1.622, -14.131], [5.955, 6.983, -13.825], [2.056, 6.982, -13.828], [8.007, 5.903, -13.518], [4.008, 9.993, -12.127], [8.01, 10.001, -12.12], [6.011, 8.573, -12.005], [2.003, 8.572, -12.006], [4.005, 4.254, -12.071], [8.01, 4.141, -11.924], [2.091, 2.865, -11.837], [5.92, 2.867, -11.837], [6.001, 7.11, -10.021], [2.013, 7.11, -10.022], [2.008, 1.37, -9.969], [6.004, 1.371, -9.97], [4.006, 5.637, -10.063], [8.008, 11.305, -10.024], [4.005, 11.3, -10.022], [8.008, 5.697, -9.979], [5.996, 2.841, -7.991], [2.011, 2.841, -7.991], [6.004, 8.484, -8.0], [2.002, 8.483, -8.001], [8.007, 9.895, -8.015], [4.004, 9.895, -8.015], [4.004, 4.261, -8.016], [0.002, 4.25, -8.001], [6.004, 7.075, -6.004], [6.004, 1.415, -6.004], [2.001, 7.075, -6.004], [2.001, 1.415, -6.004], [0.0, 0.0, -6.004], [0.0, 5.66, -6.004], [4.002, 0.0, -6.004], [4.002, 5.66, -6.004], [0.0, 9.905, -4.002], [0.0, 4.245, -4.002], [4.002, 9.905, -4.002], [4.002, 4.245, -4.002], [2.001, 2.83, -4.002], [2.001, 8.49, -4.002], [6.004, 2.83, -4.002], [6.004, 8.49, -4.002], [2.001, 1.415, -2.001], [2.001, 7.075, -2.001], [6.004, 1.415, -2.001], [6.004, 7.075, -2.001], [4.002, 5.66, -2.001], [4.002, 0.0, -2.001], [0.0, 5.66, -2.001], [0.0, 0.0, -2.001], [4.002, 4.245, 0.0], [4.002, 9.905, 0.0], [0.0, 4.245, 0.0], [0.0, 9.905, 0.0], [6.004, 8.49, 0.0], [6.004, 2.83, 0.0], [2.001, 8.49, 0.0], [2.001, 2.83, 0.0], [6.004, 7.075, 2.001], [6.004, 1.415, 2.001], [2.001, 7.075, 2.001], [2.001, 1.415, 2.001], [0.0, 0.0, 2.001], [0.0, 5.66, 2.001], [4.002, 0.0, 2.001], [4.002, 5.66, 2.001], [0.0, 9.905, 4.002], [0.0, 4.245, 4.002], [4.002, 9.905, 4.002], [4.002, 4.245, 4.002], [2.001, 2.83, 4.002], [2.001, 8.49, 4.002], [6.004, 2.83, 4.002], [6.004, 8.49, 4.002], [2.001, 1.415, 6.004], [2.001, 7.075, 6.004], [6.004, 1.415, 6.004], [6.004, 7.075, 6.004], [4.002, 5.66, 6.004], [4.002, 0.0, 6.004], [0.0, 5.66, 6.004], [0.0, 0.0, 6.004], [4.011, 9.87, 7.989], [7.993, 9.871, 7.99], [8.001, 4.276, 8.008], [4.003, 4.276, 8.007], [1.998, 2.87, 7.972], [1.998, 8.496, 8.032], [6.0, 2.809, 8.048], [6.001, 8.429, 8.051], [7.908, 11.344, 9.903], [4.089, 11.34, 9.904], [7.936, 5.798, 9.958], [4.06, 5.797, 9.958], [1.998, 1.337, 9.915], [1.996, 7.179, 10.125], [5.998, 1.444, 10.066], [5.999, 7.203, 10.122], [1.996, 3.134, 11.454], [7.948, 4.206, 11.838], [4.05, 4.205, 11.837], [3.912, 10.213, 12.196], [0.081, 10.215, 12.196], [1.995, 8.604, 12.204], [1.992, 6.679, 13.959], [3.973, 8.437, 14.534], [0.01, 8.436, 14.534], [3.917, 4.703, 14.586], [0.068, 4.704, 14.587], [0.0, 0.768, 14.618], [3.985, 0.77, 14.618], [5.995, 6.544, 14.612], [5.996, 2.718, 14.638], [1.994, 2.698, 14.758], [5.994, 10.272, 14.83], [1.993, 10.276, 15.09], [1.994, 8.092, 16.492], [5.995, 4.589, 16.567], [1.993, 4.692, 16.579], [5.995, 8.357, 16.645], [5.996, 0.856, 16.666], [1.995, 0.871, 16.752], [-0.001, 2.732, 17.366], [3.989, 2.733, 17.366], [7.915, 6.465, 17.392], [4.077, 6.464, 17.392], [-0.0, 10.228, 17.39], [3.988, 10.227, 17.39], [1.991, 2.71, 19.487], [5.993, 2.698, 19.482], [1.991, 6.457, 19.479], [5.994, 6.463, 19.517], [1.99, 10.221, 19.482], [5.993, 10.244, 19.492], [7.997, 0.815, 19.485], [3.994, 0.815, 19.485], [7.992, 4.584, 19.493], [3.999, 4.584, 19.493], [8.003, 8.349, 19.488], [3.989, 8.349, 19.488], [1.992, 0.802, 21.619], [5.995, 0.809, 21.627], [1.992, 4.585, 21.631], [5.995, 4.577, 21.644], [1.992, 8.348, 21.637], [5.995, 8.357, 21.639], [8.0, 2.69, 22.258], [3.992, 2.69, 22.258], [7.998, 6.47, 22.269], [3.994, 6.47, 22.269], [7.998, 10.238, 22.266], [3.994, 10.238, 22.266], [8.001, 0.802, 24.022], [3.998, 0.802, 24.021], [8.001, 4.579, 24.018], [3.998, 4.579, 24.018], [8.002, 8.357, 24.036], [3.998, 8.357, 24.036], [5.999, 2.69, 24.641], [1.996, 2.689, 24.641], [5.998, 6.468, 24.652], [1.996, 6.467, 24.652], [5.999, 10.239, 24.676], [1.997, 10.24, 24.676], [7.998, 2.694, 26.78], [3.996, 2.694, 26.78], [8.0, 6.465, 26.798], [3.994, 6.464, 26.798], [8.0, 10.249, 26.812], [3.993, 10.249, 26.812], [6.0, 0.82, 26.796], [1.997, 0.82, 26.8], [5.999, 4.571, 26.776], [1.997, 4.568, 26.777], [5.999, 8.344, 26.817], [1.996, 8.343, 26.819]]}, "structure_relaxed_in_r2scan": {"lattice_angstrom": [[8.005, 0.0, 0.0], [0.0, 11.32, 0.0], [-2.015, -4.672, 48.4]], "species": ["Hf", "Hf", "Hf", "Hf", "Hf", "Hf", "Ge", "Ge", "Ge", "Ge", "Ge", "Ge", "Ge", "Ge", "Ge", "Ge", "Hf", "Hf", "Hf", "Hf", "Hf", "Hf", "Ge", "Ge", "Be", "Be", "Te", "Te", "Te", "Te", "Be", "Te", "Te", "Be", "Be", "Te", "Te", "Be", "Be", "Te", "Te", "Te", "Te", "Be", "Be", "Be", "Be", "Be", "Be", "Be", "Be", "Te", "Te", "Te", "Te", "Te", "Te", "Te", "Te", "Be", "Be", "Be", "Be", "Te", "Te", "Te", "Te", "Be", "Be", "Be", "Be", "Te", "Te", "Te", "Te", "Be", "Be", "Be", "Be", "Te", "Te", "Te", "Te", "Be", "Be", "Be", "Be", "Te", "Te", "Te", "Te", "Be", "Be", "Be", "Be", "Te", "Te", "Te", "Te", "Be", "Be", "Be", "Be", "Te", "Te", "Te", "Te", "Be", "Be", "Be", "Be", "Te", "Te", "Te", "Te", "Be", "Be", "Be", "Be", "Be", "Be", "Be", "Be", "Te", "Te", "Te", "Te", "Be", "Te", "Te", "Te", "Te", "Be", "Ge", "Hf", "Hf", "Hf", "Hf", "Hf", "Hf", "Ge", "Ge", "Ge", "Ge", "Ge", "Ge", "Ge", "Ge", "Ge", "Ge", "Ge", "Hf", "Hf", "Hf", "Hf", "Hf", "Hf", "Ge", "Ge", "Ge", "Ge", "Ge", "Ge", "Ge", "Ge", "Ge", "Ge", "Ge", "Ge", "Hf", "Hf", "Hf", "Hf", "Hf", "Hf", "Ge", "Ge", "Ge", "Ge", "Ge", "Ge", "Ge", "Ge", "Ge", "Ge", "Ge", "Ge", "Hf", "Hf", "Hf", "Hf", "Hf", "Hf", "Ge", "Ge", "Ge", "Ge", "Ge", "Ge", "Ge", "Ge", "Ge", "Ge", "Ge", "Ge"], "cartesian_positions_angstrom": [[5.997, 9.247, -19.419], [2.023, 9.247, -19.419], [2.01, 1.708, -19.381], [6.01, 1.708, -19.381], [6.01, 5.519, -19.43], [2.01, 5.519, -19.43], [8.012, 3.688, -18.695], [4.01, 3.679, -18.708], [8.012, 7.402, -18.575], [4.01, 7.429, -18.575], [4.01, 11.018, -18.571], [8.012, 10.971, -18.538], [4.01, 1.765, -16.975], [8.012, 1.75, -16.991], [8.012, 5.512, -16.631], [4.01, 5.517, -16.726], [6.022, 3.567, -16.524], [1.998, 3.567, -16.524], [6.031, 7.623, -16.57], [1.988, 7.623, -16.569], [2.022, 11.199, -16.5], [5.997, 11.199, -16.5], [8.012, 9.463, -15.969], [4.009, 9.435, -15.957], [8.011, 11.328, -14.231], [4.008, 11.325, -14.24], [2.009, 1.609, -14.12], [6.009, 1.609, -14.12], [5.951, 6.93, -13.839], [2.065, 6.93, -13.838], [8.01, 5.866, -13.544], [4.007, 9.968, -12.145], [8.009, 9.974, -12.138], [6.01, 8.539, -12.034], [2.003, 8.539, -12.034], [4.006, 4.234, -12.053], [8.009, 4.143, -11.912], [2.08, 2.871, -11.807], [5.933, 2.871, -11.807], [5.999, 7.104, -10.022], [2.012, 7.104, -10.022], [2.007, 1.356, -9.968], [6.004, 1.356, -9.968], [4.005, 5.636, -10.055], [8.008, 11.287, -10.034], [4.005, 11.282, -10.033], [8.008, 5.696, -9.974], [5.998, 2.834, -7.99], [2.01, 2.834, -7.99], [6.006, 8.478, -8.002], [2.002, 8.478, -8.002], [8.006, 9.89, -8.019], [4.004, 9.888, -8.018], [4.004, 4.256, -8.016], [0.002, 4.249, -8.002], [6.004, 7.075, -6.004], [6.004, 1.415, -6.004], [2.001, 7.075, -6.004], [2.001, 1.415, -6.004], [0.0, 0.0, -6.004], [0.0, 5.66, -6.004], [4.002, 0.0, -6.004], [4.002, 5.66, -6.004], [0.0, 9.905, -4.002], [0.0, 4.245, -4.002], [4.002, 9.905, -4.002], [4.002, 4.245, -4.002], [2.001, 2.83, -4.002], [2.001, 8.49, -4.002], [6.004, 2.83, -4.002], [6.004, 8.49, -4.002], [2.001, 1.415, -2.001], [2.001, 7.075, -2.001], [6.004, 1.415, -2.001], [6.004, 7.075, -2.001], [4.002, 5.66, -2.001], [4.002, 0.0, -2.001], [0.0, 5.66, -2.001], [0.0, 0.0, -2.001], [4.002, 4.245, 0.0], [4.002, 9.905, 0.0], [0.0, 4.245, 0.0], [0.0, 9.905, 0.0], [6.004, 8.49, 0.0], [6.004, 2.83, 0.0], [2.001, 8.49, 0.0], [2.001, 2.83, 0.0], [6.004, 7.075, 2.001], [6.004, 1.415, 2.001], [2.001, 7.075, 2.001], [2.001, 1.415, 2.001], [0.0, 0.0, 2.001], [0.0, 5.66, 2.001], [4.002, 0.0, 2.001], [4.002, 5.66, 2.001], [0.0, 9.905, 4.002], [0.0, 4.245, 4.002], [4.002, 9.905, 4.002], [4.002, 4.245, 4.002], [2.001, 2.83, 4.002], [2.001, 8.49, 4.002], [6.004, 2.83, 4.002], [6.004, 8.49, 4.002], [2.001, 1.415, 6.004], [2.001, 7.075, 6.004], [6.004, 1.415, 6.004], [6.004, 7.075, 6.004], [4.002, 5.66, 6.004], [4.002, 0.0, 6.004], [0.0, 5.66, 6.004], [0.0, 0.0, 6.004], [4.016, 9.87, 7.985], [7.989, 9.869, 7.985], [8.004, 4.274, 7.997], [4.001, 4.274, 7.997], [2.0, 2.873, 7.956], [2.0, 8.499, 8.025], [6.002, 2.822, 8.03], [6.002, 8.423, 8.051], [7.926, 11.368, 9.862], [4.077, 11.369, 9.863], [7.948, 5.794, 9.936], [4.055, 5.794, 9.937], [1.999, 1.338, 9.901], [1.999, 7.177, 10.114], [6.002, 1.451, 10.049], [6.002, 7.184, 10.121], [1.998, 3.093, 11.473], [7.949, 4.164, 11.796], [4.052, 4.164, 11.796], [3.98, 10.156, 12.149], [0.013, 10.156, 12.149], [1.997, 8.626, 12.181], [1.996, 6.635, 13.798], [3.959, 8.406, 14.483], [0.033, 8.406, 14.482], [3.899, 4.723, 14.521], [0.092, 4.723, 14.521], [-0.0, 0.75, 14.483], [3.992, 0.75, 14.483], [5.998, 6.54, 14.784], [5.998, 2.698, 14.586], [1.996, 2.669, 14.7], [5.998, 10.259, 14.843], [1.996, 10.259, 14.97], [1.995, 8.107, 16.476], [5.998, 4.555, 16.617], [1.995, 4.678, 16.578], [5.998, 8.359, 16.722], [5.998, 0.876, 16.657], [1.996, 0.85, 16.71], [0.024, 2.719, 17.384], [3.966, 2.719, 17.384], [7.927, 6.46, 17.414], [4.068, 6.46, 17.413], [-0.012, 10.249, 17.361], [4.002, 10.249, 17.361], [1.995, 2.717, 19.511], [5.998, 2.707, 19.499], [1.995, 6.451, 19.494], [5.998, 6.458, 19.517], [1.995, 10.22, 19.477], [5.998, 10.252, 19.493], [7.999, 0.814, 19.488], [3.996, 0.814, 19.488], [7.998, 4.571, 19.509], [3.997, 4.571, 19.509], [8.009, 8.362, 19.489], [3.985, 8.362, 19.489], [1.995, 0.802, 21.642], [5.997, 0.812, 21.645], [1.995, 4.584, 21.664], [5.997, 4.58, 21.672], [1.995, 8.359, 21.649], [5.997, 8.368, 21.648], [7.999, 2.696, 22.288], [3.995, 2.696, 22.288], [7.995, 6.474, 22.29], [4.0, 6.474, 22.29], [8.0, 10.243, 22.28], [3.995, 10.243, 22.28], [8.002, 0.805, 24.088], [3.992, 0.805, 24.088], [7.996, 4.589, 24.1], [3.998, 4.589, 24.1], [7.998, 8.358, 24.098], [3.996, 8.358, 24.098], [5.997, 2.696, 24.702], [1.995, 2.7, 24.706], [5.997, 6.477, 24.736], [1.995, 6.475, 24.737], [5.997, 10.236, 24.724], [1.995, 10.236, 24.721], [7.999, 2.681, 26.863], [3.995, 2.681, 26.863], [7.998, 6.479, 26.902], [3.996, 6.479, 26.902], [7.997, 10.24, 26.884], [3.998, 10.24, 26.884], [5.997, 0.825, 26.856], [1.995, 0.825, 26.865], [5.997, 4.572, 26.888], [1.995, 4.571, 26.879], [5.997, 8.355, 26.9], [1.995, 8.366, 26.896]]}}, {"contact_face": "(010)", "contact_strains_percent": [6.8, -0.4], "area_angstrom2": 90.6, "formula": "Be47Ge60Hf36Te51", "electron_barrier_eV": 1.87, "hole_barrier_eV": 0.54, "interface_energy_J_per_m2": 0.74, "rough_electron_barriers_at_the_semiconductors_upper_and_lower_faces_from_the_field_in_its_middle_eV": [1.64, 2.1], "k_mesh": [4, 2, 1], "largest_force_eV_per_angstrom": 0.088, "relaxation_settled": true, "thickest_mixed_layer_angstrom": 0.1, "contact_atoms": 96, "contact_atoms_over_3.6_angstrom_from_the_semiconductors": 75, "structure_from_the_learned_potential": {"lattice_angstrom": [[8.005, 0.0, 0.0], [0.0, 11.32, 0.0], [-4.004, -4.018, 45.319]], "species": ["Hf", "Hf", "Hf", "Hf", "Hf", "Hf", "Ge", "Ge", "Ge", "Ge", "Ge", "Ge", "Ge", "Ge", "Ge", "Ge", "Ge", "Hf", "Hf", "Hf", "Hf", "Hf", "Hf", "Ge", "Be", "Te", "Te", "Te", "Te", "Be", "Te", "Te", "Te", "Te", "Be", "Be", "Be", "Be", "Be", "Be", "Be", "Be", "Te", "Te", "Te", "Te", "Te", "Te", "Te", "Te", "Be", "Be", "Be", "Be", "Te", "Te", "Te", "Te", "Be", "Be", "Be", "Be", "Te", "Te", "Te", "Te", "Be", "Be", "Be", "Be", "Te", "Te", "Te", "Te", "Be", "Be", "Be", "Be", "Te", "Te", "Te", "Te", "Be", "Be", "Be", "Be", "Te", "Te", "Te", "Te", "Be", "Be", "Be", "Be", "Te", "Te", "Te", "Te", "Be", "Be", "Be", "Be", "Te", "Te", "Te", "Te", "Be", "Be", "Be", "Be", "Be", "Be", "Be", "Te", "Be", "Te", "Te", "Te", "Te", "Te", "Be", "Ge", "Te", "Hf", "Hf", "Hf", "Hf", "Hf", "Hf", "Ge", "Ge", "Ge", "Ge", "Ge", "Ge", "Ge", "Ge", "Ge", "Ge", "Ge", "Hf", "Hf", "Hf", "Hf", "Hf", "Hf", "Ge", "Ge", "Ge", "Ge", "Ge", "Ge", "Ge", "Ge", "Ge", "Ge", "Ge", "Ge", "Hf", "Hf", "Hf", "Hf", "Hf", "Hf", "Ge", "Ge", "Ge", "Ge", "Ge", "Ge", "Ge", "Ge", "Ge", "Ge", "Ge", "Ge", "Hf", "Hf", "Hf", "Hf", "Hf", "Hf", "Ge", "Ge", "Ge", "Ge", "Ge", "Ge", "Ge", "Ge", "Ge", "Ge", "Ge", "Ge"], "cartesian_positions_angstrom": [[6.013, 2.699, -17.435], [6.011, 6.518, -17.426], [2.009, 6.526, -17.411], [2.01, 2.632, -17.411], [6.012, 10.239, -17.405], [2.009, 10.314, -17.362], [3.973, 4.596, -16.768], [0.05, 4.594, -16.769], [0.027, 8.371, -16.637], [3.991, 8.372, -16.636], [4.042, 0.846, -16.584], [7.98, 0.846, -16.585], [6.016, 4.606, -15.134], [2.013, 4.561, -14.955], [6.016, 8.334, -14.804], [2.013, 8.359, -14.702], [2.011, 0.876, -14.648], [0.016, 6.399, -14.596], [4.015, 6.4, -14.594], [4.084, 2.743, -14.552], [7.947, 2.744, -14.552], [7.948, 10.332, -14.568], [4.084, 10.335, -14.566], [6.016, 0.938, -13.972], [6.01, 2.969, -12.181], [7.954, 4.536, -12.213], [4.065, 4.538, -12.214], [3.945, 9.865, -11.817], [0.056, 9.866, -11.819], [6.002, 8.786, -11.468], [2.004, 1.546, -10.124], [2.003, 7.109, -10.074], [6.007, 1.523, -10.112], [6.007, 6.987, -9.93], [0.065, 11.461, -9.946], [3.943, 11.462, -9.949], [0.098, 5.677, -9.914], [3.909, 5.678, -9.915], [2.003, 8.467, -8.049], [2.002, 2.768, -8.052], [6.004, 2.842, -8.027], [6.005, 8.522, -7.979], [0.004, 9.934, -8.003], [4.004, 9.935, -8.004], [3.99, 4.216, -7.993], [0.015, 4.215, -7.992], [6.004, 7.075, -6.004], [6.004, 1.415, -6.004], [2.001, 7.075, -6.004], [2.001, 1.415, -6.004], [0.0, 0.0, -6.004], [0.0, 5.66, -6.004], [4.002, 0.0, -6.004], [4.002, 5.66, -6.004], [0.0, 9.905, -4.002], [0.0, 4.245, -4.002], [4.002, 9.905, -4.002], [4.002, 4.245, -4.002], [2.001, 2.83, -4.002], [2.001, 8.49, -4.002], [6.004, 2.83, -4.002], [6.004, 8.49, -4.002], [2.001, 1.415, -2.001], [2.001, 7.075, -2.001], [6.004, 1.415, -2.001], [6.004, 7.075, -2.001], [4.002, 5.66, -2.001], [4.002, 0.0, -2.001], [0.0, 5.66, -2.001], [0.0, 0.0, -2.001], [4.002, 4.245, 0.0], [4.002, 9.905, 0.0], [0.0, 4.245, 0.0], [0.0, 9.905, 0.0], [6.004, 8.49, 0.0], [6.004, 2.83, 0.0], [2.001, 8.49, 0.0], [2.001, 2.83, 0.0], [6.004, 7.075, 2.001], [6.004, 1.415, 2.001], [2.001, 7.075, 2.001], [2.001, 1.415, 2.001], [0.0, 0.0, 2.001], [0.0, 5.66, 2.001], [4.002, 0.0, 2.001], [4.002, 5.66, 2.001], [0.0, 9.905, 4.002], [0.0, 4.245, 4.002], [4.002, 9.905, 4.002], [4.002, 4.245, 4.002], [2.001, 2.83, 4.002], [2.001, 8.49, 4.002], [6.004, 2.83, 4.002], [6.004, 8.49, 4.002], [2.001, 1.415, 6.004], [2.001, 7.075, 6.004], [6.004, 1.415, 6.004], [6.004, 7.075, 6.004], [4.002, 5.66, 6.004], [4.002, 0.0, 6.004], [0.0, 5.66, 6.004], [0.0, 0.0, 6.004], [4.013, 4.192, 7.94], [4.005, 9.921, 7.966], [7.989, 4.224, 7.991], [7.998, 9.921, 7.97], [1.998, 8.5, 7.986], [1.988, 2.842, 8.031], [6.01, 2.812, 8.036], [6.002, 8.461, 8.085], [0.022, 0.24, 9.8], [3.972, 0.23, 9.808], [4.08, 5.512, 9.919], [1.999, 6.835, 9.944], [7.929, 5.526, 10.051], [1.999, 1.606, 10.166], [5.999, 1.557, 10.18], [5.995, 6.943, 10.218], [3.982, 9.865, 11.487], [0.017, 9.877, 11.493], [2.009, 8.408, 11.672], [0.024, 4.118, 11.9], [3.995, 4.395, 12.126], [6.105, 2.53, 13.311], [1.902, 2.532, 13.338], [6.081, 6.174, 13.386], [1.936, 6.174, 13.447], [5.966, 9.945, 13.617], [2.038, 10.024, 13.691], [7.995, 0.603, 13.778], [0.008, 8.04, 13.854], [4.013, 0.752, 13.863], [4.013, 7.926, 13.954], [7.993, 4.386, 14.338], [5.712, 4.344, 15.417], [2.28, 4.336, 15.446], [6.029, 0.652, 15.645], [1.979, 0.674, 15.672], [6.034, 8.043, 15.71], [1.975, 8.059, 15.716], [4.012, 10.017, 16.338], [7.994, 10.024, 16.349], [7.996, 2.516, 16.387], [4.012, 2.451, 16.41], [0.001, 6.191, 16.414], [4.0, 6.246, 16.427], [5.996, 10.017, 18.452], [6.009, 6.226, 18.501], [6.009, 2.479, 18.492], [2.005, 10.02, 18.451], [1.992, 6.224, 18.503], [1.992, 2.482, 18.491], [4.006, 0.587, 18.515], [4.003, 8.129, 18.524], [4.006, 4.35, 18.542], [0.002, 0.592, 18.504], [0.005, 8.129, 18.516], [0.001, 4.348, 18.527], [6.007, 0.578, 20.634], [6.006, 8.134, 20.634], [6.011, 4.348, 20.659], [1.998, 0.579, 20.63], [1.998, 8.135, 20.635], [1.992, 4.349, 20.659], [4.004, 10.017, 21.29], [4.003, 6.243, 21.292], [4.004, 2.462, 21.302], [8.006, 10.017, 21.283], [8.005, 6.247, 21.297], [8.006, 2.459, 21.308], [6.01, 10.013, 22.998], [6.007, 6.246, 23.001], [6.007, 2.471, 23.014], [2.005, 10.016, 22.998], [2.007, 6.242, 23.004], [2.007, 2.472, 23.009], [4.007, 8.122, 23.651], [4.013, 4.366, 23.664], [4.011, 0.579, 23.66], [8.009, 8.122, 23.652], [8.002, 4.366, 23.665], [8.006, 0.579, 23.66], [6.007, 8.116, 25.765], [6.007, 4.385, 25.794], [6.007, 0.571, 25.781], [2.005, 8.116, 25.772], [2.005, 4.369, 25.769], [2.005, 0.582, 25.766], [4.011, 10.004, 25.8], [4.013, 6.251, 25.83], [4.011, 2.476, 25.812], [0.006, 10.004, 25.8], [0.004, 6.251, 25.83], [0.007, 2.476, 25.812]]}, "structure_relaxed_in_r2scan": {"lattice_angstrom": [[8.005, 0.0, 0.0], [0.0, 11.32, 0.0], [-4.001, -4.07, 45.435]], "species": ["Hf", "Hf", "Hf", "Hf", "Hf", "Hf", "Ge", "Ge", "Ge", "Ge", "Ge", "Ge", "Ge", "Ge", "Ge", "Ge", "Ge", "Hf", "Hf", "Hf", "Hf", "Hf", "Hf", "Ge", "Be", "Te", "Te", "Te", "Te", "Be", "Te", "Te", "Te", "Te", "Be", "Be", "Be", "Be", "Be", "Be", "Be", "Be", "Te", "Te", "Te", "Te", "Te", "Te", "Te", "Te", "Be", "Be", "Be", "Be", "Te", "Te", "Te", "Te", "Be", "Be", "Be", "Be", "Te", "Te", "Te", "Te", "Be", "Be", "Be", "Be", "Te", "Te", "Te", "Te", "Be", "Be", "Be", "Be", "Te", "Te", "Te", "Te", "Be", "Be", "Be", "Be", "Te", "Te", "Te", "Te", "Be", "Be", "Be", "Be", "Te", "Te", "Te", "Te", "Be", "Be", "Be", "Be", "Te", "Te", "Te", "Te", "Be", "Be", "Be", "Be", "Be", "Be", "Be", "Te", "Be", "Te", "Te", "Te", "Te", "Te", "Be", "Ge", "Te", "Hf", "Hf", "Hf", "Hf", "Hf", "Hf", "Ge", "Ge", "Ge", "Ge", "Ge", "Ge", "Ge", "Ge", "Ge", "Ge", "Ge", "Hf", "Hf", "Hf", "Hf", "Hf", "Hf", "Ge", "Ge", "Ge", "Ge", "Ge", "Ge", "Ge", "Ge", "Ge", "Ge", "Ge", "Ge", "Hf", "Hf", "Hf", "Hf", "Hf", "Hf", "Ge", "Ge", "Ge", "Ge", "Ge", "Ge", "Ge", "Ge", "Ge", "Ge", "Ge", "Ge", "Hf", "Hf", "Hf", "Hf", "Hf", "Hf", "Ge", "Ge", "Ge", "Ge", "Ge", "Ge", "Ge", "Ge", "Ge", "Ge", "Ge", "Ge"], "cartesian_positions_angstrom": [[6.006, 2.76, -17.45], [6.005, 6.589, -17.397], [2.002, 6.586, -17.396], [2.003, 2.71, -17.42], [6.006, 10.283, -17.422], [2.004, 10.359, -17.37], [3.989, 4.656, -16.784], [0.018, 4.656, -16.785], [0.024, 8.44, -16.708], [3.982, 8.439, -16.706], [4.068, 0.892, -16.631], [7.944, 0.892, -16.629], [6.009, 4.624, -15.02], [2.007, 4.611, -14.918], [6.009, 8.408, -14.822], [2.007, 8.386, -14.657], [2.006, 0.92, -14.625], [0.01, 6.443, -14.517], [4.005, 6.443, -14.517], [4.041, 2.77, -14.501], [7.975, 2.771, -14.499], [7.944, 10.426, -14.506], [4.073, 10.426, -14.507], [6.009, 0.991, -13.871], [6.008, 2.984, -12.181], [7.992, 4.525, -12.18], [4.022, 4.522, -12.18], [3.94, 9.812, -11.797], [0.067, 9.81, -11.796], [6.005, 8.759, -11.495], [2.002, 1.52, -10.139], [2.003, 7.101, -10.052], [6.006, 1.512, -10.134], [6.005, 7.004, -9.914], [0.054, 11.45, -9.945], [3.952, 11.451, -9.946], [0.075, 5.704, -9.87], [3.93, 5.704, -9.87], [2.002, 8.481, -8.035], [2.002, 2.756, -8.062], [6.004, 2.831, -8.032], [6.004, 8.533, -7.961], [-0.0, 9.935, -7.999], [4.004, 9.936, -8.0], [3.991, 4.204, -7.99], [0.013, 4.204, -7.99], [6.004, 7.075, -6.004], [6.004, 1.415, -6.004], [2.001, 7.075, -6.004], [2.001, 1.415, -6.004], [0.0, 0.0, -6.004], [0.0, 5.66, -6.004], [4.002, 0.0, -6.004], [4.002, 5.66, -6.004], [0.0, 9.905, -4.002], [0.0, 4.245, -4.002], [4.002, 9.905, -4.002], [4.002, 4.245, -4.002], [2.001, 2.83, -4.002], [2.001, 8.49, -4.002], [6.004, 2.83, -4.002], [6.004, 8.49, -4.002], [2.001, 1.415, -2.001], [2.001, 7.075, -2.001], [6.004, 1.415, -2.001], [6.004, 7.075, -2.001], [4.002, 5.66, -2.001], [4.002, 0.0, -2.001], [0.0, 5.66, -2.001], [0.0, 0.0, -2.001], [4.002, 4.245, 0.0], [4.002, 9.905, 0.0], [0.0, 4.245, 0.0], [0.0, 9.905, 0.0], [6.004, 8.49, 0.0], [6.004, 2.83, 0.0], [2.001, 8.49, 0.0], [2.001, 2.83, 0.0], [6.004, 7.075, 2.001], [6.004, 1.415, 2.001], [2.001, 7.075, 2.001], [2.001, 1.415, 2.001], [0.0, 0.0, 2.001], [0.0, 5.66, 2.001], [4.002, 0.0, 2.001], [4.002, 5.66, 2.001], [0.0, 9.905, 4.002], [0.0, 4.245, 4.002], [4.002, 9.905, 4.002], [4.002, 4.245, 4.002], [2.001, 2.83, 4.002], [2.001, 8.49, 4.002], [6.004, 2.83, 4.002], [6.004, 8.49, 4.002], [2.001, 1.415, 6.004], [2.001, 7.075, 6.004], [6.004, 1.415, 6.004], [6.004, 7.075, 6.004], [4.002, 5.66, 6.004], [4.002, 0.0, 6.004], [0.0, 5.66, 6.004], [0.0, 0.0, 6.004], [4.01, 4.19, 7.93], [4.008, 9.922, 7.968], [7.994, 4.215, 7.985], [7.999, 9.923, 7.968], [2.0, 8.51, 7.974], [1.991, 2.834, 8.029], [6.012, 2.812, 8.033], [6.004, 8.457, 8.074], [0.026, 0.236, 9.82], [3.982, 0.224, 9.827], [4.069, 5.517, 9.905], [1.998, 6.85, 9.931], [7.934, 5.519, 10.049], [2.006, 1.591, 10.156], [6.005, 1.55, 10.157], [5.996, 6.933, 10.171], [4.005, 9.851, 11.493], [0.012, 9.838, 11.478], [2.039, 8.398, 11.676], [0.022, 4.193, 11.965], [4.003, 4.39, 12.1], [6.1, 2.519, 13.316], [1.917, 2.528, 13.312], [6.072, 6.182, 13.395], [1.954, 6.164, 13.454], [5.987, 9.943, 13.606], [2.035, 10.003, 13.676], [8.018, 0.572, 13.684], [0.012, 8.044, 13.867], [4.007, 0.708, 13.838], [4.015, 7.955, 13.956], [8.001, 4.37, 14.399], [5.702, 4.339, 15.405], [2.292, 4.324, 15.436], [6.03, 0.652, 15.698], [1.98, 0.655, 15.744], [6.032, 8.07, 15.792], [1.98, 8.062, 15.791], [4.013, 10.044, 16.39], [8.001, 10.027, 16.409], [8.001, 2.458, 16.424], [4.016, 2.413, 16.445], [0.002, 6.249, 16.454], [4.004, 6.273, 16.454], [6.002, 10.019, 18.526], [6.016, 6.225, 18.555], [6.012, 2.463, 18.546], [2.012, 10.024, 18.529], [1.996, 6.23, 18.556], [2.001, 2.466, 18.546], [4.012, 0.602, 18.584], [4.007, 8.106, 18.578], [4.007, 4.348, 18.566], [-0.006, 0.592, 18.582], [0.004, 8.126, 18.588], [-0.001, 4.338, 18.547], [6.002, 0.578, 20.706], [6.001, 8.125, 20.701], [6.007, 4.344, 20.7], [2.005, 0.578, 20.705], [2.007, 8.133, 20.699], [1.999, 4.353, 20.703], [4.006, 10.012, 21.331], [4.005, 6.233, 21.314], [4.004, 2.466, 21.325], [8.003, 10.012, 21.327], [8.004, 6.237, 21.317], [8.006, 2.463, 21.326], [6.01, 10.018, 23.151], [6.009, 6.24, 23.123], [6.01, 2.474, 23.136], [2.004, 10.019, 23.145], [2.004, 6.242, 23.124], [2.004, 2.475, 23.135], [4.008, 8.124, 23.731], [4.01, 4.36, 23.749], [4.011, 0.587, 23.751], [8.007, 8.122, 23.733], [8.006, 4.358, 23.751], [8.008, 0.588, 23.754], [6.008, 8.129, 25.863], [6.007, 4.365, 25.881], [6.008, 0.569, 25.886], [2.006, 8.133, 25.859], [2.006, 4.379, 25.87], [2.007, 0.562, 25.875], [4.008, 10.005, 25.889], [4.016, 6.254, 25.916], [4.001, 2.474, 25.907], [0.001, 10.006, 25.892], [-0.007, 6.254, 25.916], [0.008, 2.473, 25.908]]}}], "notes_on_the_results": {"notes": ["in cells 1, 2 and 4 the two interfaces together are rich in the semiconductor's anions, as the search could choose among a face's endings and add atoms; a real contact with fewer to draw on could have another barrier", "the relaxation of cell 2 stopped before it had settled, so those values aren't a fully relaxed interface's", "the search could add or remove atoms at the chemical potentials given, as if from a reservoir, and the interface energy includes what that gained; had the two crystals been their only source, with pure elements left over, the same cells would give 1.29 J/m², or less if those elements reacted in turn"]}, "run_times": ["structure search with the learned potential PET-MAD, 6 runs (167 to 205 atoms): 696 to 1,207 s each on 16 vCPUs (AMD EPYC).", "r²SCAN relaxation in our DFT code, 2 runs (167 to 171 atoms): 479 to 1,039 s each on 16 vCPUs (AMD EPYC, Intel Xeon).", "r²SCAN single point in our DFT code (171 atoms): 1,267 s on 60 vCPUs (Intel Xeon).", "r²SCAN single point in our DFT code (167 atoms): 209 s on 16 vCPUs (AMD EPYC).", "r²SCAN relaxation in our DFT code, 2 runs (194 to 205 atoms): 350 to 445 s each on 60 vCPUs (Intel Xeon).", "r²SCAN single point in our DFT code, 2 runs (194 to 205 atoms): 173 to 239 s each on 60 vCPUs (AMD EPYC, Intel Xeon)."]}